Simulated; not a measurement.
{"formula": "Rb3Li2HgF9", "space_group": "P-3m1", "property": "refractive index and optical absorption", "method": {"name": "r²SCAN by independent particles, moved to HSE06's gap, without excitons, local fields, phonons or spin–orbit coupling", "program": "dft", "known_error": "We have no test on magnets, and in our tests on 54 other crystals with direct gaps over 1.2 eV, it missed the refractive index measured below the gap by 3% on average."}, "notes": ["Spin–orbit coupling, which is left out, may change the gap and this spectrum.", "The onsets share the error of HSE06's gap. We have no test on such magnets, and in our tests on 44 magnetic insulators of 3d metals HSE06 missed the measured gap by 0.7 eV on average.", "The remaining notes are on the crystal's structure and ground state.", "r²SCAN can choose the wrong magnetic order, or give one to a crystal that really has none."], "caution": "Some of these results are doubtful; see the notes after them.", "structure": {"cell": {"a": 5.929, "c": 7.496}, "sites": [["Rb", "1a", 0, 0, 0], ["Rb", "2d", "1/3", "2/3", 0.3086], ["Li", "2d", "1/3", "2/3", 0.9024], ["Hg", "1b", 0, 0, 0.5], ["F", "3e", 0.5, 0, 0], ["F", "6i", 0.1653, 0.8347, 0.661]], "relaxed_in": "r²SCAN", "starting_structure": "a calculated one from the Alexandria database"}, "values": {"refractive_index_at_long_wavelengths": 1.84, "electronic_permittivity": 3.4, "refractive_index_at_589_nm": 2.22, "refractive_index_at_589_nm_by_polarisation": {"across c": 2.18, "along c": 2.39}, "birefringence_at_long_wavelengths": 0.157, "birefringence_at_589_nm": 0.096, "abbe_number": null, "onset_of_direct_absorption_at_1_per_μm_eV": 1.59, "onset_above_band_gap_eV": 0.12, "onset_of_direct_absorption_at_10_per_μm_eV": 1.82, "direct_absorption_at_589_nm_per_μm": 22, "efficiency_of_an_ideal_solar_cell_0.5_μm_thick_by_direct_absorption_percent": 27.5}, "ground_state": {"method": "r²SCAN", "program": "dft", "energy_above_hull_meV_per_atom": 23, "magnetic_order": "antiferromagnetic"}, "notes_on_the_results": {"notes": ["Every transition is moved up by 1.10 eV, which makes the least direct gap 1.57 eV, as in HSE06. The band gap in HSE06 is 1.48 eV, and without phonons nothing is absorbed between the two.", "The transition across r²SCAN's least direct gap is forbidden or nearly so: its Kane energy 2|p|²/m is under 0.01 eV. No transition at that point up to 3.0 eV higher has a mean Kane energy of 1 eV.", "The polarisations' onsets lie close together: their spread, from where one reaches 1 per μm to where all do, is 0.07 eV.", "Up to 9 eV, the mean ε₂, smoothed by 0.1 eV, has peaks of 3.4 at 2.1 eV, 2.7 at 3.6 eV and 6.7 at 4.7 eV.", "Light of 589 nm lies above the direct gap, so the index there is the real part of a complex one, which we haven't tested and which can change fast with the wavelength. The mean index doesn't rise from 656 nm to 486, where it is 2.15 and 1.53, so it has no Abbe number.", "Sunlight (AM1.5G) offers 29.8 mA/cm² above the band gap of 1.48 eV, of which a film 500 nm thick on a mirror, with no reflection at its front, absorbs 25.5 by direct transitions. With only the radiative loss of a perfect absorber with that gap, a film's efficiency would be 27.5%. That is as uncertain as the absorption near the edge.", "The shift exceeds the gap that it corrects, so the strength of the absorption near the edge is uncertain. Where that absorption is strong, the index is uncertain too, even at long wavelengths. In a magnet one shift for all transitions is crude, and those within an ion's own shell, which colour many such crystals, are missing. If p, d or f levels of Hg form a band edge, spin–orbit coupling mixes them, which can brighten a weak or forbidden transition, though not one that parity forbids.", "The order of its spins splits polarisations that the given structure makes alike, so the spread of the onsets is unsure, and the birefringence may owe something to that order.", "The remaining notes are on the crystal's structure and ground state.", "In r²SCAN, a gap as narrow as this crystal's is often half the real one, or less."]}, "run_times": {"this_property": ["HSE06 single point with band energies (30 atoms, 18 k-points, bands at 8 k-points, spin-polarised): 1.9 min on 16 vCPUs (Intel Xeon).", "r²SCAN single point with independent-particle optics (30 atoms, 120 k-points, 211 bands, k·p interpolation between the k-points, spin-polarised): 2.4 min on 16 vCPUs (Intel Xeon).", "r²SCAN single point with independent-particle optics (30 atoms, 120 k-points, 1 k-point for the optics, 35 empty bands, spin-polarised): 35 s on 16 vCPUs (AMD EPYC).", "Together these used 78 vCPU-minutes."]}}